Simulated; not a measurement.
{"formula": "Nb6VCr", "space_group": "I4/mmm", "property": "plasma frequency and Fermi velocity", "method": {"name": "r²SCAN", "program": "The DFT code and BoltzTraP2 26.3.1", "known_error": "In our tests on 28 metals, its plasma frequencies missed the measured ones by 13% in the median and were mostly too high, most of all in the magnets Fe and FeSn, at 1.7 and 2.6 times the measured."}, "notes": ["BoltzTraP2 interpolated the bands from 918 irreducible k-points. The sums over the Fermi surface are at 300 K, without spin–orbit coupling. The plasma frequency is Drude's, unscreened. All electrons are taken to have one mean free path λ, which isn't calculated. Correlations that make electrons heavier are left out.", "These are the figures of the magnetic order that is given, and can change much with that order.", "The remaining notes are on the crystal's structure and ground state.", "r²SCAN puts the magnetic metals Cr, Fe and Co too low in energy beside many of their compounds, so one that has been made can seem unstable, most of all where that element is among its competing phases.", "r²SCAN can give a metal moments that are too large, or that the real one lacks, and can choose the wrong order."], "values": {"plasma_frequency_eV": 5.37, "rms_fermi_velocity_1e5_m_per_s": 4.09, "resistivity_times_mean_free_path_1e-16_ohm_m2": 7.52, "lowest_plasma_frequency_eV": 4.33, "highest_plasma_frequency_eV": 5.82, "resistivity_times_mean_free_path_along_best_axis_1e-16_ohm_m2": 6.28, "resistivity_times_mean_free_path_along_worst_axis_1e-16_ohm_m2": 12.4, "spin_polarisation_of_current_percent": 9}, "structure": {"cell": {"a": 4.602, "c": 12.761}, "sites": [["Nb", "4e", 0, 0, 0.2496], ["Nb", "8g", 0, 0.5, 0.1204], ["V", "2a", 0, 0, 0], ["Cr", "2b", 0, 0, 0.5]], "relaxed_in": "r²SCAN", "starting_structure": "a calculated one from the Alexandria database"}, "ground_state": {"method": "r²SCAN", "program": "dft", "energy_above_hull_meV_per_atom": 89, "magnetic_order": "ferrimagnetic"}, "notes_on_the_results": {"notes": ["The plasma frequency is 5.82 eV in the ab plane and 4.33 along c, with a root mean square of 5.37.", "The resistivity times λ is 6.28 × 10⁻¹⁶ Ω m² in the ab plane and 12.4 along c, with a harmonic mean of 7.52.", "The mean plasma frequency is 3.96 eV for the majority spin and 3.63 eV for the minority spin, which add in squares. In these sums the two spins have 0.58 and 0.53 states per eV and atom, with root-mean-square velocities of 4.17 and 4.00 × 10⁵ m/s. With one relaxation time, the current's spin polarisation is 9%, in favour of the majority spin."]}, "run_times": {"this_property": ["r²SCAN single point with band energies, 8 runs (8 atoms, 800 k-points, spin-polarised): from 16 s (bands at 153 k-points) to 31 s (bands at 320 k-points) on 16 vCPUs (AMD EPYC), summing to 3.1 min.", "BoltzTraP2, band interpolation and Boltzmann transport, 4 runs (8 atoms, 18 bands): from 9 s (65 irreducible k-points) to 16 s (918 irreducible k-points) on 4 vCPUs (Intel Xeon), summing to 45 s.", "Together these used 53 vCPU-minutes."]}}